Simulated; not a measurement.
{"formula": "Cs2ZnTiSe4", "space_group": "Fddd", "property": "refractive index and optical absorption", "method": {"name": "r²SCAN+rVV10 by independent particles, moved to HSE06's gap, without excitons, local fields, phonons or spin–orbit coupling", "program": "dft", "known_error": "In our tests on 54 crystals with direct gaps over 1.2 eV, it missed the refractive index measured below the gap by 3% on average, while Abbe numbers were about a quarter too high, and absorption near the edge was often only half the measured."}, "notes": ["The onsets share the error of HSE06's gap. In our tests on 150 semiconductors to which it gave 1 to 4 eV, HSE06 missed the measured gap by 0.3 eV on average, and was up to about 1 eV too narrow in ionic ones.", "The remaining notes are on the crystal's structure and ground state.", "The gap in r²SCAN+rVV10 is typically 20 to 30% too narrow, by our tests."], "structure": {"origin_choice": 2, "cell": {"a": 5.928, "b": 14.224, "c": 25.297}, "sites": [["Cs", "16g", 0.125, 0.125, 0.4465], ["Zn", "8a", 0.125, 0.125, 0.125], ["Ti", "8b", 0.125, 0.125, 0.625], ["Se", "32h", 0.1157, 0.2795, 0.9285]], "relaxed_in": "r²SCAN+rVV10", "starting_structure": "a guess, made by putting other elements into another crystal's structure, and relaxing or resizing it with learned potentials"}, "values": {"refractive_index_at_long_wavelengths": 2.16, "electronic_permittivity": 4.65, "refractive_index_at_589_nm": 2.29, "refractive_index_at_589_nm_by_polarisation": {"along a": 2.4, "along b": 2.25, "along c": 2.22}, "birefringence_at_long_wavelengths": 0.13, "birefringence_at_589_nm": 0.176, "abbe_number": 10, "onset_of_direct_absorption_at_1_per_μm_eV": 3.16, "onset_above_band_gap_eV": 0.23, "onset_of_direct_absorption_at_10_per_μm_eV": 3.47, "direct_absorption_at_589_nm_per_μm": 0, "efficiency_of_an_ideal_solar_cell_0.5_μm_thick_by_direct_absorption_percent": 3.4}, "ground_state": {"method": "r²SCAN+rVV10", "program": "dft", "energy_above_hull_meV_per_atom": 0, "magnetic_order": "none"}, "notes_on_the_results": {"notes": ["Every transition is moved up by 0.73 eV, which makes the least direct gap 2.93 eV, as in HSE06. That is also its band gap.", "The transition across r²SCAN+rVV10's least direct gap, at Γ, is weak: its Kane energy 2|p|²/m is 0.08 eV, as a mean over polarisations (0.25 along a, 0.00 along b and 0.00 along c). That is summed over the 2 transitions within about 0.03 eV of the lowest. The first transition at that point whose mean Kane energy is 1 eV or more lies 0.28 eV higher.", "Some polarisation reaches 1 per μm at 3.14 eV, and at 3.42 eV all of them do, a spread of 0.28 eV. By axis, it is first reached at 3.14 eV along a, 3.40 eV along b and 3.42 eV along c.", "Up to 10 eV, the mean ε₂, smoothed by 0.1 eV, has peaks of 4.7 at 4.1 eV, 6.3 at 5.4 eV, 5.3 at 6.6 eV and 4.5 at 7.8 eV.", "Sunlight (AM1.5G) offers 2.3 mA/cm² above the band gap of 2.93 eV, of which a film 500 nm thick on a mirror, with no reflection at its front, absorbs 1.4. With only the radiative loss of a perfect absorber with that gap, a film's efficiency would be 3.4%."]}, "run_times": {"this_property": ["HSE06 single point with band energies (16 atoms, 24 k-points, bands at 2 k-points): 63 s on 32 vCPUs (Intel Xeon).", "r²SCAN+rVV10 single point with independent-particle optics (16 atoms, 40 k-points, 208 bands, k·p interpolation between the k-points): 3.3 min on 4 vCPUs (Intel Xeon).", "r²SCAN+rVV10 single point with independent-particle optics (16 atoms, 40 k-points, 1 k-point for the optics, 42 empty bands): 1.7 min on 4 vCPUs (Intel Xeon).", "Together these used 54 vCPU-minutes."]}}